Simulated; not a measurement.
{"formula": "Ni2Ga", "space_group": "P6_3/mmc", "property": "relaxed structure and formation energy", "method": {"name": "r²SCAN", "program": "dft", "known_error": "On alloys and other crystals with few anions or none in our tests, it missed measured formation enthalpies by 0.05 eV per atom and volumes by 1.5% on average. Its competing phases and elements may have used one too. Put on one zero, their energies agreed within 0.13 meV per atom in nine of ten, but about one magnetic run in fifty ended in another state."}, "notes": ["A learned potential took the relaxation's first steps, and DFT finished it. No distortion of lower symmetry was looked for, except any that an order of spins or orbitals brings, so the crystal may be unstable against one.", "The hull is built from a list of measured and predicted phases of these elements, in the same method. Most of those were relaxed by a learned potential and then loosely by DFT, which in a few left the potential's cell as it was.", "In our tests the cohesive energies of 22 transition metals missed by 0.4 eV per atom on average, and a compound carries its elements' errors in proportion.", "The states at the Fermi level are averaged over about 0.1 eV.", "A label such as Ni1 counts that element's sites, in the structure's order.", "The formation energy is relative to ferromagnetic fcc Ni and α-Ga.", "A real form can lie above another if it is made at high pressure or temperature. DFT can also misrank two forms, as r²SCAN puts rutile above anatase, and hcp Co above bcc."], "values": {"formation_energy_eV_per_atom": -0.301, "energy_above_hull_meV_per_atom": 32, "cohesive_energy_eV_per_atom": 4.35, "band_gap_eV": 0.0, "states_at_fermi_level_per_eV_per_atom": 0.39, "unenhanced_sommerfeld_coefficient_mJ_per_K2_per_mol_of_atoms": 0.92, "density_g_per_cm3": 9.05, "volume_Å3_per_atom": 11.45, "magnetic_order": "none", "dimensions_of_bonding": 3, "is_polar": false, "nearest_neighbours_Å": {"Ni–Ga": 2.31, "Ni–Ni": 2.48}, "neighbours": {"Ni1": "8 Ni (2 at 2.48 and 6 at 2.62 Å) and 6 Ga at 2.62 Å", "Ni2": "5 Ga (3 at 2.31 and 2 at 2.48 Å) and 6 Ni at 2.62 Å", "Ga": "11 Ni (3 at 2.31, 2 at 2.48 and 6 at 2.62 Å)"}, "shortest_distances_of_other_pairs_Å": {"Ga–Ga": 3.39}, "lowest_mixture_of_other_formulas": [{"formula": "Ni5Ga3", "space_group": "Cmmm", "share_of_atoms": 0.667, "formation_energy_eV_per_atom": -0.359, "structure_is_from": "the Materials Project"}, {"formula": "Ni3Ga", "space_group": "Pm-3m", "share_of_atoms": 0.333, "formation_energy_eV_per_atom": -0.278, "structure_is_from": "the Materials Project"}], "energy_above_that_mixture_meV_per_atom": 31}, "structure": {"cell": {"a": 3.998, "c": 4.962}, "sites": [["Ni", "2a", 0, 0, 0], ["Ni", "2c", "1/3", "2/3", 0.25], ["Ga", "2d", "1/3", "2/3", 0.75]], "relaxed_in": "r²SCAN", "before_relaxation": {"source": "a calculated one from the Materials Project", "space_group": "P6_3/mmc", "cell": {"a": 3.994, "c": 4.964}, "sites": [["Ni", "2a", 0, 0, 0], ["Ni", "2c", "1/3", "2/3", 0.25], ["Ga", "2d", "1/3", "2/3", 0.75]]}}, "notes_on_the_results": {"notes": ["The crystal lies 32 meV per atom above another structure of this formula, one built by analogy with a form of Pt₂Ga, in space group Pmma. That structure has a formation energy of −0.333 eV per atom and 11.3 Å³ per atom, and is listed with 24 atoms in its primitive cell. On its own mesh of k-points, that structure's gap is zero in r²SCAN.", "The relaxed crystal is itself among the listed phases, one from the Materials Project, and the Materials Project or the COD lists a sample in its space group.", "No lower state came from starting with parallel or opposed spins."]}, "run_times": {"relaxation_and_ground_state": ["r²SCAN single point, 14 runs: from 4 s (6 atoms, 567 k-points, light settings) to 92 s (12 atoms, 350 k-points, spin-polarised, light settings) on 4 vCPUs, summing to 3.9 min.", "r²SCAN relaxation (6 atoms, 648 k-points, 6 steps): 7 s on 4 vCPUs (AMD EPYC 9R45).", "r²SCAN relaxation (6 atoms, 1,470 k-points, 4 steps): 7 s on 16 vCPUs (AMD EPYC).", "r²SCAN single point with band energies (6 atoms, 800 k-points, bands at 255 k-points): 5 s on 4 vCPUs (AMD EPYC 9R05).", "Together these used 18 vCPU-minutes."]}}